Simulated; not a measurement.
{"formula": "Zr9V4S", "space_group": "Cmcm", "property": "Bader charges", "method": {"name": "r²SCAN, with Bader's analysis of the density", "program": "our DFT code", "known_error": "In our tests on over 100 crystals, our DFT code's and VASP's mean charges of an element differed by 0.01 e in the median, and by about 0.3 e at most, in perchlorates, where our DFT code's match a calculation with all the electrons."}, "notes": ["Sites are numbered by element in the order of the structure's list, and are given only where an element's atoms differ by 0.05 e or more.", "A Bader charge is not an oxidation state: in a salt it's usually smaller, and in an alloy it also counts how the atoms share the space.", "Our own script averages the atoms' charges, and gives any maximum of the density on a bond between two like atoms of a non-metal or metalloid to those atoms.", "Electrons between the atoms, as in an electride, count as an atom's unless the density has a maximum there.", "The remaining notes are on the crystal's structure and ground state.", "r²SCAN can give a metal moments that are too large, or that the real one lacks, and can choose the wrong order."], "caution": "The crystal's structure or ground state is in some doubt; see the notes after the results.", "values": {"mean_charges_e": {"Zr": 0.47, "V": -0.61, "S": -1.76}, "charges_of_unlike_sites_e": {"Zr1": -0.07, "Zr2": 0.5, "Zr3": 0.32, "Zr4": 0.66, "V1": -0.5, "V2": -0.57, "V3": -0.69}, "mean_basin_volumes_Å3": {"Zr": 20.6, "V": 17.9, "S": 21.6}}, "structure": {"cell": {"a": 8.376, "b": 15.443, "c": 8.609}, "sites": [["Zr", "4c", 0, 0.4458, 0.25], ["Zr", "8f", 0, 0.194, 0.5391], ["Zr", "8g", 0.1947, 0.2681, 0.25], ["Zr", "16h", 0.1984, 0.4045, 0.5568], ["V", "4a", 0, 0, 0], ["V", "4c", 0, 0.1008, 0.25], ["V", "8g", 0.1631, 0.9488, 0.25], ["S", "4c", 0, 0.6842, 0.25]], "relaxed_in": "r²SCAN", "starting_structure": "a calculated one from the Materials Project"}, "ground_state": {"method": "r²SCAN", "program": "our DFT code", "energy_above_hull_meV_per_atom": 44, "magnetic_order": "antiferromagnetic", "kind_of_order_is_decided_in_this_method": false}, "notes_on_the_results": {"notes": ["The remaining notes are on the crystal's structure and ground state.", "The crystal's relaxation began in space group P6_3/mmc with 28 atoms in the primitive cell, and didn't keep that symmetry.", "The magnetic order is undecided, since the lowest states are too close to rank with confidence."]}, "run_times": {"this_property": ["Our DFT code, r²SCAN single point with Bader charges (56 atoms, 108 k-points, spin-polarised): 15 min on 16 vCPUs (AMD EPYC)."]}}